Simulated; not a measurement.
{"molecule": "CdMe", "what": "The cross section and rate for the ionisation of methylcadmium by electrons, with its polarisability, in the gas", "formula": "CH3Cd", "ligands": {"Me": "methyl"}, "about": "Each species is calculated as one molecule in vacuum, in its lowest form found. Molecules are chosen to fill series, and some have never been made.", "series": ["The ions of MMe, in the gas", "The ions of CdX, in the gas"], "method": {"structure": "The lowest form found of the neutral, a doublet, from starts that the learned potential OrbMol-v2 proposed. It was relaxed in ωB97X-D3(BJ), in PySCF.", "cross_section": "The binary-encounter-Bethe (BEB) model of Kim and Rudd (Phys. Rev. A 50, 3954), a formula with no fitted constant, on the binding and kinetic energies of Hartree–Fock orbitals from PySCF 2.15.1. Those are in def2-TZVP. The level with the largest share (97%) of the orbital that ωB97X-D3(BJ)'s ion lacks is moved to ωB97M-V's vertical ionisation energy, as is any that lies above that, and the others keep Hartree–Fock's energies, which are often too deep. The rates depend strongly on those levels, so they're rougher than the peak. It's the total over all the ions that a collision gives, but leaves out excitation followed by autoionisation. Orbitals of like energies are listed together. Atoms beyond Ne have that basis uncontracted, and SBKJC core potentials, after Huo and Kim (Chem. Phys. Lett. 319, 576). Ionisation from those cores is left out.", "on_G₀W₀'s_levels": "The same sum, on ωB97X-D3(BJ)'s orbitals in that basis, with their binding energies from PySCF's G₀W₀ (density-fitted, by analytic continuation), and with no level moved. Each estimates a band of the photoelectron spectrum, without spin–orbit coupling, though beyond about 20 eV a real band often breaks up into satellites. Levels that DFT puts deeper than 40 eV only keep DFT's energies, and are marked so. A level's make-up is Löwdin's, in the free atoms' orbitals. Each spin has levels of its own, which only roughly stand for the ion's multiplets.", "dipole_and_polarisability": "ωB97M-V without its VV10 term, in PySCF, with all electrons in x2c-TZVPPall and diffuse functions. The polarisability is the electronic part alone, from the dipole in small static fields."}, "checks_against_measurements": ["On 13 measured peak cross sections of main-group molecules (etchants, CO2 and halides of Si, Ga, Ge and Sn), BEB on Hartree–Fock's levels is off by a mean of 1.54 Å² (20.6%), and it misses the limits that were set beforehand (20% in values, 50% in their differences, and 85% of those with the right sign). Its mean signed error is -9.8%, and its largest is 3.71 Å². Its differences between related molecules are 38% off, and 10 of the 11 that are clearly not zero have the right sign. On those 13, BEB on G₀W₀'s levels is off by 22.7%, and misses the limits too. On 7 more (alcohols, oxides of nitrogen and C2H2), which are too few to judge, the two are off by 12.5% and 20.6%, or 16.1% and 19.5% with a rough value for SiMe4.", "The rates, and the cross sections away from the peak, aren't checked.", "On 240 measured photoelectron bands up to 20 eV, of 50 small closed-shell molecules with no metal (matched in order), G₀W₀ is off by a mean of 0.24 eV (1.6%) and at most 1.0 eV, which passes the limit of 3% that was set beforehand. On 58 measured first bands of closed shells, many with heavy atoms, G₀W₀ is off by a mean of 0.15 eV (1.3%) and at most 0.5 eV, which passes the limit of 3% that was set beforehand. Radicals' aren't checked.", "On 16 measured polarisabilities (of hydrides, halides, three metallocenes and OsO4), ωB97M-V is off by a mean of 0.31 Å³ (3.6%), which passes the limit of 6% that was set beforehand, as do its trends. It had no case like this one, so this counts as unchecked."], "vertical_ionisation_energy_eV": {"ωB97M-V": 7.04, "PBE0-D3(BJ)": 7.1, "r²SCAN-D4": 7.2, "B2GP-PLYP-D3(BJ)": 7.06, "CCSD(T)": 7.1}, "Hartree–Fock_orbitals_[binding_eV,kinetic_eV,electrons]": [[7.1, 16.2, 1, "moved to the ionisation energy"], [9.0, 20.8, 1], [11.1, 27.3, 1], [14.5, 26.9, 4], [20.0, 105.8, 8], [20.2, 107.4, 2], [24.1, 34.0, 1], [25.0, 35.3, 1], [84.9, 82.2, 6], [129.3, 55.0, 2], [304.7, 436.0, 2]], "BEB_cross_section_Å²": {"8 eV": 0.222, "10 eV": 0.773, "12 eV": 1.4, "15 eV": 2.29, "20 eV": 3.76, "30 eV": 5.95, "50 eV": 7.61, "70 eV": 7.88, "100 eV": 7.6, "200 eV": 6.13, "500 eV": 3.72, "1000 eV": 2.3}, "its_peak": {"eV": 69, "Å²": 7.88}, "BEB_rate_coefficient_for_Maxwellian_electrons_m³_per_s": {"kT = 2 eV": {"value": 8.2e-16, "with_the_methods'_highest_and_lowest_ionisation_energies": [7.5e-16, 8.2e-16]}, "kT = 3 eV": {"value": 4e-15, "with_the_methods'_highest_and_lowest_ionisation_energies": [3.8e-15, 4e-15]}, "kT = 5 eV": {"value": 1.7e-14, "with_the_methods'_highest_and_lowest_ionisation_energies": [1.7e-14, 1.7e-14]}, "kT = 10 eV": {"value": 6.7e-14, "with_the_methods'_highest_and_lowest_ionisation_energies": [6.6e-14, 6.7e-14]}}, "on_G₀W₀'s_levels": {"G₀W₀_levels_[binding_eV,kinetic_eV,electrons,make-up]": [[7.0, 20.8, 1, "54% Cd 5s, 30% C 2p"], [9.5, 22.4, 1, "53% C 2p, 41% Cd 5s"], [10.5, 25.9, 1, "55% C 2p, 38% Cd 5s"], [13.7, 28.7, 4, "56% C 2p, 38% H 1s"], [17.4, 102.9, 6, "96% Cd 4d"], [17.6, 106.3, 4, "100% Cd 4d"], [21.6, 34.9, 2, "52% C 2s, 42% H 1s"], [73.9, 82.6, 6, "100% Cd 4p", "DFT's"], [114.2, 55.9, 2, "100% Cd 4s", "DFT's"], [278.9, 435.6, 2, "99% C 1s", "DFT's"]], "BEB_cross_section_Å²": {"8 eV": 0.196, "10 eV": 0.639, "12 eV": 1.25, "15 eV": 2.22, "20 eV": 3.94, "30 eV": 6.44, "50 eV": 8.28, "70 eV": 8.6, "100 eV": 8.34, "200 eV": 6.75, "500 eV": 4.1, "1000 eV": 2.53}, "its_peak": {"eV": 70, "Å²": 8.6}, "BEB_rate_coefficient_for_Maxwellian_electrons_m³_per_s": {"kT = 2 eV": 7.4e-16, "kT = 3 eV": 3.7e-15, "kT = 5 eV": 1.7e-14, "kT = 10 eV": 7e-14}, "agreement": "Its first level, at 7.03 eV, is within 1% of ωB97M-V's vertical ionisation energy without its spin–orbit shift. Its peak is 9% above that on Hartree–Fock's levels, and its rate at kT = 3 eV is 6% below theirs."}, "in_ωB97M-V": {"dipole_moment_D": 0.07, "mean_polarisability_Å³": 10.1}, "atoms_in_ωB97X-D3(BJ)_Å": "Cd 0.000 0.000 0.000; C 0.385 0.812 -2.033; H -0.460 1.440 -2.317; H 1.305 1.398 -1.999; H 0.490 -0.027 -2.722", "run_times": ["ωB97X-D3(BJ) relaxations of a neutral species, with its vibrations, and its single points in four functionals and with spin–orbit coupling, and its ions at that structure, its Hartree–Fock orbitals and its dipole in small fields, in PySCF (5 atoms): 186 s on 4 vCPUs (AMD EPYC).", "ωB97X-D3(BJ) single points of a neutral and its cation, with the neutral's Hartree–Fock orbitals and G0W0 levels, in PySCF (5 atoms): 18 s on 4 vCPUs (AMD EPYC)."]}